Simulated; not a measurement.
{"material": "amorphous Ti₆₇Nb₂₅Si₈ oxide", "nominal_atomic_percent": {"Nb": 8.0, "O": 68.0, "Si": 2.56, "Ti": 21.44}, "how_its_cells_were_made": "The learned potential PET-MAD-S 1.6 cooled 6 melts of about 100 atoms (starting temperature 3200 to 3700 K) at 70 to 81 K/ps, with its pressure corrected to DFT's, to 45% of their starting temperature, and then to 300 K in a few ps. VASP, in r²SCAN+rVV10 without spin, then relaxed each glass's atoms and volume at 0 K. Springs kept the hot anions from pairing. So fast a quench leaves more disorder than a real glass has, and the composition may really crystallise or unmix.", "cell": "Number 5 of 6. One cell's values scatter about the glass's.", "atoms_in_the_cell": {"Nb": 8, "O": 68, "Si": 3, "Ti": 21}, "structure": {"method": "A learned potential's quench, last relaxed in r²SCAN+rVV10 by our DFT code.", "cubic_cell_side_angstrom": 10.551, "positions_angstrom": {"Nb": [[1.29, 0.08, 0.16], [7.06, 4.6, 1.54], [1.34, 0.8, 3.51], [8.96, 10.25, 2.53], [5.48, 6.37, 4.36], [6.64, 1.19, 3.87], [3.99, 3.15, 3.08], [4.25, 9.31, 2.17]], "O": [[1.53, 3.04, 7.28], [3.24, 0.65, 6.69], [4.47, 6.92, 5.74], [8.54, 3.96, 2.47], [4.86, 1.94, 4.17], [10.14, 3.0, 5.87], [4.42, 5.21, 8.06], [7.76, 10.09, 4.13], [9.93, 7.68, 4.63], [0.4, 5.83, 1.73], [0.27, 10.03, 1.94], [6.38, 8.33, 7.2], [0.01, 7.94, 0.28], [2.05, 7.7, 6.05], [5.56, 10.39, 2.76], [2.6, 9.08, 0.6], [1.85, 6.68, 8.42], [3.58, 8.79, 7.39], [1.84, 1.67, 9.81], [7.59, 2.54, 4.76], [6.96, 8.28, 9.92], [1.92, 7.95, 2.85], [0.45, 8.77, 7.55], [5.23, 10.43, 8.59], [0.23, 5.62, 6.6], [4.74, 7.8, 3.18], [10.05, 0.98, 3.76], [5.41, 4.63, 0.08], [4.98, 9.65, 0.35], [4.35, 4.81, 3.81], [2.25, 9.99, 8.96], [8.77, 5.29, 4.77], [6.04, 0.35, 5.86], [9.12, 8.2, 8.91], [0.21, 3.54, 0.47], [4.35, 2.32, 8.91], [7.23, 7.51, 4.83], [1.41, 9.82, 4.92], [8.62, 9.8, 6.57], [2.81, 4.21, 9.71], [8.74, 8.35, 2.31], [10.07, 5.63, 9.22], [4.26, 7.36, 9.18], [0.29, 3.85, 3.71], [7.95, 0.37, 8.79], [8.77, 6.98, 6.86], [8.17, 10.0, 0.69], [8.14, 3.77, 10.42], [6.51, 5.89, 2.66], [9.67, 2.5, 8.44], [2.99, 6.42, 0.77], [6.5, 1.6, 10.43], [6.95, 2.91, 7.88], [6.33, 5.05, 5.61], [1.41, 1.51, 1.63], [3.77, 2.34, 1.2], [2.35, 4.13, 2.18], [8.25, 6.2, 0.68], [10.28, 0.01, 9.82], [4.61, 3.05, 6.68], [7.81, 1.27, 2.39], [1.53, 5.83, 4.21], [0.37, 0.63, 7.15], [2.34, 2.27, 4.07], [2.96, 10.38, 2.91], [6.93, 5.65, 8.32], [5.86, 3.23, 2.18], [2.72, 4.98, 6.44]], "Si": [[0.11, 2.22, 7.21], [1.13, 4.96, 2.88], [8.69, 6.83, 5.24]], "Ti": [[1.9, 3.0, 0.48], [3.95, 5.68, 10.02], [1.52, 7.49, 1.17], [3.35, 6.88, 7.32], [9.64, 9.95, 8.1], [4.82, 1.16, 7.19], [3.86, 9.22, 9.3], [1.18, 7.88, 4.51], [8.0, 2.31, 9.17], [9.67, 4.95, 0.22], [7.43, 7.38, 8.27], [7.1, 9.36, 5.85], [3.23, 3.69, 7.77], [2.0, 9.67, 6.82], [8.68, 8.05, 0.5], [1.1, 4.46, 5.69], [6.7, 10.19, 10.01], [0.05, 6.89, 7.99], [6.06, 4.45, 7.23], [5.07, 2.71, 10.51], [9.03, 3.59, 4.27]]}}, "density": {"method": "The volume that VASP's r²SCAN+rVV10 gave after the learned potential's quench.", "known_error": "It was 4% from the measured density (root mean square) in 45 oxide glasses and dense films.", "g_per_cm3": 4.13}, "thermal_conductivity": {"method": "Calculated by the harmonic theory of Allen and Feldman, in r²SCAN+rVV10 without spin, by our plane-wave PAW DFT code. That relaxed the cell's atoms again at its volume, to 0.003 eV/Å, and found its force constants by perturbation theory, at 500 eV and Γ. They were interpolated to 4×4×4 wavevectors, with the long-ranged forces of the Born charges. A mode's diffusivity sums its couplings to the others by the heat flux, and we gave that sum's delta function a Gaussian's standard deviation of 1.2 meV, which is four spacings of the lower half of the modes. The modes have Bose–Einstein statistics, and the structure is frozen at every temperature. Anharmonicity, the long free paths of sound waves, any electrons' heat and a film's interfaces are left out.", "known_error": "It usually reads low, and it failed its check on films. For about 55 bulk oxide glasses at room temperature, it gave a median 0.8 of the measured value, and 0.65 to 1.1 for eight in ten. About a quarter of those were measured as diffusivities, which we multiplied by our own heat capacities. For 19 oxide and nitride films the median was 0.8 too, but that range was 0.5 to 1.6, and it predicted the changes between one laboratory's films no better than assuming none. In–Zn and In–Ga–Zn oxides read 0.45 to 0.75, and no oxide of Hf or Zr could be checked. Other temperatures are nearly unchecked, and the cold values can be much lower still, as Si₃N₄'s was at 100 K.", "at_300_k_w_per_m_k": 1.14, "along_x_y_and_z_at_300_k_w_per_m_k": [1.18, 1.19, 1.06], "by_temperature_w_per_m_k": {"100 K": 0.528, "150 K": 0.765, "200 K": 0.934, "250 K": 1.06, "300 K": 1.14, "400 K": 1.26, "500 K": 1.33, "600 K": 1.37}}, "dielectric_response": {"method": "Perturbation theory in r²SCAN+rVV10 by our DFT code, on a shifted 2×2×2 mesh, with the ions' part from the harmonic modes at Γ. One soft mode can dominate that part in a cell.", "known_error": "These weren't themselves checked against measurements. In 356 oxide cells both constants were a median 2% above those of a method in VASP, whose static constant erred by about 25% against measured oxides. That one was 1.6 to 1.8 times too high for five of nine films with much La or Zr, and only 0.4 to 0.6 of the four highest measured constants, those of Nb₂O₅, SrTa₂O₆, LaLuO₃ and a bismuth borate.", "electronic_dielectric_constant": 5.25, "static_dielectric_constant": 27.2, "mean_born_charges_e": {"Nb": 6.67, "O": -2.57, "Si": 4.04, "Ti": 5.22}}, "run_times": ["r²SCAN+rVV10 relaxation, perturbation theory with a field and Allen–Feldman sums in our DFT code (100 atoms): 502 s on 16 vCPUs (AMD EPYC)."]}